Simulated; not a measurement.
{"formula": "Ti2Rh3Ir3", "space_group": "Pmmm", "property": "plasma frequency and Fermi velocity", "method": {"name": "r²SCAN", "program": "The DFT code and BoltzTraP2 26.3.1", "known_error": "In our tests on 28 metals, its plasma frequencies missed the measured ones by 13% in the median and were mostly too high, most of all in the magnets Fe and FeSn, at 1.7 and 2.6 times the measured."}, "notes": ["BoltzTraP2 interpolated the bands from 15625 irreducible k-points. The sums over the Fermi surface are at 300 K, without spin–orbit coupling. The plasma frequency is Drude's, unscreened. All electrons are taken to have one mean free path λ, which isn't calculated. Correlations that make electrons heavier are left out."], "structure": {"cell": {"a": 3.832, "b": 3.844, "c": 7.662}, "sites": [["Ti", "2q", 0, 0, 0.2495], ["Rh", "1e", 0, 0.5, 0], ["Rh", "2t", 0.5, 0.5, 0.2494], ["Ir", "1b", 0.5, 0, 0], ["Ir", "1d", 0.5, 0, 0.5], ["Ir", "1g", 0, 0.5, 0.5]], "relaxed_in": "r²SCAN", "starting_structure": "a calculated one from the Alexandria database"}, "values": {"plasma_frequency_eV": 5.85, "rms_fermi_velocity_1e5_m_per_s": 5.17, "resistivity_times_mean_free_path_1e-16_ohm_m2": 8.13, "lowest_plasma_frequency_eV": 5.13, "highest_plasma_frequency_eV": 6.38, "resistivity_times_mean_free_path_along_best_axis_1e-16_ohm_m2": 7.01, "resistivity_times_mean_free_path_along_worst_axis_1e-16_ohm_m2": 10.1}, "ground_state": {"method": "r²SCAN", "program": "dft", "energy_above_hull_meV_per_atom": 1, "magnetic_order": "none"}, "notes_on_the_results": {"notes": ["The plasma frequency is 6.38 eV along b, 5.98 along a and 5.13 along c, with a root mean square of 5.85. On their own k-mesh, these sums have 0.69 states per eV and atom at the Fermi level.", "The resistivity times λ is 7.01 × 10⁻¹⁶ Ω m² along b, 7.85 along a and 10.1 along c, with a harmonic mean of 8.13."]}, "run_times": {"this_property": ["r²SCAN single point with band energies (8 atoms, 384 k-points, bands at 125 k-points): 15 s on 4 vCPUs (AMD EPYC).", "r²SCAN single point with band energies, 27 runs (8 atoms, 384 k-points): from 11 s (bands at 304 k-points) to 24 s (bands at 1,202 k-points) on 16 vCPUs (AMD EPYC), summing to 7.3 min.", "BoltzTraP2, band interpolation and Boltzmann transport, 4 runs (8 atoms): from 7 s (11 bands, 125 irreducible k-points) to 33 s (11 bands, 2,047 irreducible k-points) on 4 vCPUs (AMD EPYC), summing to 60 s.", "BoltzTraP2, band interpolation and Boltzmann transport, 2 runs (8 atoms, 11 bands): 1.8 min (5,517 irreducible k-points) and 15 min (15,625 irreducible k-points) on 32 vCPUs (AMD EPYC).", "Together these used 11 vCPU-hours."]}}